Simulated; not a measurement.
{"material": "amorphous Si₈₁Al₁₂Zr₇ oxynitride with 66% N", "nominal_atomic_percent": {"Al": 4.88, "N": 39.16, "O": 20.17, "Si": 32.94, "Zr": 2.85}, "how_its_cells_were_made": "The learned potential PET-MAD-S 1.6 cooled 6 melts of about 101 atoms (starting temperature 3700 to 4100 K) at 82 to 90 K/ps, with its pressure corrected to DFT's, to 45% of their starting temperature, and then to 300 K in a few ps. VASP, in r²SCAN+rVV10 without spin, then relaxed each glass's atoms and volume at 0 K. Springs kept the hot anions from pairing. So fast a quench leaves more disorder than a real glass has, and the composition may really crystallise or unmix.", "cell": "Number 6 of 6. One cell's values scatter about the glass's.", "atoms_in_the_cell": {"Al": 5, "N": 39, "O": 19, "Si": 33, "Zr": 2}, "structure": {"method": "A learned potential's quench, last relaxed in r²SCAN+rVV10 by our DFT code.", "cubic_cell_side_angstrom": 10.429, "positions_angstrom": {"Al": [[6.06, 8.14, 0.39], [7.99, 3.48, 0.91], [8.94, 8.06, 6.66], [3.48, 3.54, 6.2], [5.3, 9.97, 3.3]], "N": [[6.25, 4.09, 0.62], [7.58, 9.24, 6.35], [4.08, 0.06, 4.7], [6.57, 1.13, 5.24], [10.2, 8.68, 0.5], [5.82, 9.06, 9.25], [3.97, 4.11, 9.93], [6.68, 8.83, 3.72], [2.44, 0.42, 2.61], [0.24, 3.2, 3.88], [7.73, 7.27, 0.37], [4.62, 2.27, 6.8], [10.38, 1.1, 1.44], [3.19, 4.89, 2.98], [2.35, 8.1, 1.37], [3.01, 2.97, 4.38], [1.63, 3.48, 6.45], [1.22, 0.89, 5.1], [1.85, 3.09, 1.17], [8.15, 6.82, 5.31], [8.74, 5.07, 9.33], [9.16, 5.15, 3.11], [4.61, 9.1, 1.75], [4.86, 6.71, 0.6], [1.11, 4.52, 9.23], [2.3, 0.32, 0.19], [0.16, 6.27, 0.86], [6.9, 3.81, 7.61], [5.3, 1.73, 9.54], [3.71, 7.65, 7.75], [8.24, 10.23, 1.45], [9.15, 0.05, 3.81], [9.04, 7.82, 2.82], [8.12, 2.52, 2.79], [5.67, 3.45, 3.99], [3.11, 6.83, 5.05], [5.66, 7.54, 6.35], [1.8, 2.18, 8.83], [7.0, 1.07, 7.87]], "O": [[4.32, 2.56, 1.76], [8.59, 7.41, 8.2], [10.28, 0.3, 9.35], [10.2, 8.97, 5.78], [4.91, 10.16, 7.28], [4.42, 5.04, 6.51], [8.17, 3.71, 5.19], [8.17, 2.56, 9.85], [0.46, 6.59, 4.38], [9.77, 3.91, 0.97], [5.5, 6.06, 4.22], [1.97, 9.78, 8.07], [9.68, 3.17, 7.73], [1.31, 7.45, 6.77], [6.22, 6.06, 9.02], [6.03, 0.98, 2.67], [9.22, 0.97, 6.27], [1.85, 8.91, 4.31], [1.57, 7.44, 9.29]], "Si": [[6.89, 8.11, 5.26], [5.02, 2.92, 0.32], [2.96, 9.75, 1.4], [4.16, 3.4, 3.16], [7.67, 0.49, 6.41], [9.03, 1.05, 2.45], [5.31, 5.29, 10.22], [9.24, 6.58, 3.97], [6.59, 2.03, 3.74], [2.12, 8.16, 7.98], [4.16, 6.68, 6.39], [1.49, 0.52, 9.12], [2.43, 0.0, 4.26], [10.2, 4.96, 10.18], [9.72, 10.29, 0.42], [4.96, 0.84, 5.92], [2.32, 3.5, 9.97], [8.32, 3.55, 8.56], [1.08, 7.67, 0.35], [10.1, 0.07, 5.24], [5.18, 8.54, 7.71], [9.03, 3.67, 3.84], [1.62, 1.42, 1.43], [1.53, 7.57, 5.15], [0.84, 3.33, 7.94], [3.9, 7.46, 1.7], [9.2, 7.45, 1.19], [8.18, 9.27, 2.99], [3.98, 6.2, 3.74], [5.92, 2.48, 7.92], [5.89, 0.27, 8.86], [1.39, 2.61, 4.98], [7.81, 6.49, 9.26]], "Zr": [[0.88, 4.55, 2.44], [6.55, 4.78, 5.56]]}}, "density": {"method": "The volume that VASP's r²SCAN+rVV10 gave after the learned potential's quench.", "known_error": "It was 4% from the measured density (root mean square) in 45 oxide glasses and dense films.", "g_per_cm3": 3.07}, "thermal_conductivity": {"method": "Calculated by the harmonic theory of Allen and Feldman, in r²SCAN+rVV10 without spin, by our plane-wave PAW DFT code. That relaxed the cell's atoms again at its volume, to 0.003 eV/Å, and found its force constants by perturbation theory, at 500 eV and Γ. They were interpolated to 4×4×4 wavevectors. The long-ranged forces of the Born charges are left out in this cell, where the filled and empty levels at that k-point, which may be a defect's, lie within 0.5 eV, and the levels there are smeared by 0.05 eV. A mode's diffusivity sums its couplings to the others by the heat flux, and we gave that sum's delta function a Gaussian's standard deviation of 1.7 meV, which is four spacings of the lower half of the modes. The modes have Bose–Einstein statistics, and the structure is frozen at every temperature. Anharmonicity, the long free paths of sound waves, any electrons' heat and a film's interfaces are left out.", "known_error": "It usually reads low, and it failed its check on films. For about 55 bulk oxide glasses at room temperature, it gave a median 0.8 of the measured value, and 0.65 to 1.1 for eight in ten. About a quarter of those were measured as diffusivities, which we multiplied by our own heat capacities. For 19 oxide and nitride films the median was 0.8 too, but that range was 0.5 to 1.6, and it predicted the changes between one laboratory's films no better than assuming none. In–Zn and In–Ga–Zn oxides read 0.45 to 0.75, and no oxide of Hf or Zr could be checked. Other temperatures are nearly unchecked, and the cold values can be much lower still, as Si₃N₄'s was at 100 K.", "cautions": ["Some of these results are doubtful; see the notes after them."], "at_300_k_w_per_m_k": 1.12, "along_x_y_and_z_at_300_k_w_per_m_k": [1.22, 1.1, 1.02], "by_temperature_w_per_m_k": {"100 K": 0.446, "150 K": 0.694, "200 K": 0.88, "250 K": 1.02, "300 K": 1.12, "400 K": 1.25, "500 K": 1.32, "600 K": 1.37}, "notes_on_the_results": {"cautions": ["In this cell, halving or doubling the Gaussian changes the value at 100 K by 12%."]}}, "run_times": ["r²SCAN+rVV10 relaxation, perturbation theory and Allen–Feldman sums in our DFT code (98 atoms): 304 s on 16 vCPUs (AMD EPYC)."]}